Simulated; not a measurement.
{"title": "The residual resistivity of NiAl (CsCl type) with a long-range order of 0.75", "composition, at.%": {"Ni": 50.0, "Al": 50.0}, "the perfect crystal": "NiAl (CsCl type), Pm-3m (221)", "series": ["The residual resistivity of NiAl (CsCl type) as it loses its order", "The residual resistivity of aluminides with a long-range order of about 0.75"], "method": "The Kubo–Greenwood formula, summed by our own script on the levels and velocities of plane-wave PAW DFT in VASP 6.6.1, in r²SCAN, PBEsol and LDA, all on structures that PBEsol relaxed at 400 eV on 2×2×2 k-points. Each method has one self-consistent run on each cell, on 8 other inequivalent k-points, at 400 eV, with a Gaussian smearing of 0.1 eV and the PBE PAW datasets Al and Ni. These cells have no spin, since PBEsol, begun with parallel moments, had kept none over 0.15 μB by the end of its relaxation, though its iterations can lose weak ones. A periodic cell conducts perfectly by itself, so each one's conductivity, as a mean over directions, was summed with an added scattering rate η of 0.1 to 0.5 eV (a Lorentzian's half width), and fitted to 1/(ρ + aη) + cη. The result is the cells' mean ρ, and the extrapolation is our own. The atoms are at rest, so it leaves out phonons, as well as grain boundaries, surfaces, spin–orbit coupling and localisation beyond the cell.", "structures found by": "Three supercells of different shapes each had 106 Ni and 106 Al sites. In each, 13 random atoms of each element swapped places. The long-range order is 1 less the shares of each element's sites that hold the other, so that 0 is random. Each cell was shaken and relaxed on the learned potential PET-MAD, and PBEsol then relaxed its atoms and its cell. The disorder is frozen in, and wasn't annealed. We didn't calculate whether the crystal would hold so much, or would hold it in this form, so a real film may instead have other defects, clusters or a second phase.", "our tests": "We compared about 680 of our results with about 3 defects for each 100 sites, in PBEsol, with the dilute limit by another method and program, which they needn't match exactly. In hosts with ample carriers, about 530 defects with no spin gave a median of 0.99 times that limit, with four fifths between 0.78 and 1.22 times, and all between 0.3 and 2.5. Another 70 weak scatterers, whose limit is under 5 µΩ·cm, gave 0.8 to 2.3 times, and 34 that were run with spin 0.2 to 1.9. In semimetals and other hosts with few carriers, 46 gave 0.1 to 3.3 times. That leaves out the cases that we call unresolved and ten whose guests lay in another place, and no larger amount was compared. The functionals share these errors, so their spread is no bound on them.", "lab check": "This method narrowly passed its lab check on crystals. r²SCAN (or PBEsol, for three with moments) was off by a factor of 1.32 on average, where our limit for passing is 1.35, against the measured residual resistivities of 21 crystals with 2 to 26% of vacancies or solutes. It gave 0.6 to 1.3 times the measured value, but 3.5 times for one nitride whose perfect crystal is unstable. It put in the right order all ten pairs that differ only in amount, and whose measured values differ by over 20%. None had interstitials or exchanged atoms, and none was of NiAl, TiN, Ru, Mo, Rh or Ir.", "results": {"r²SCAN": {"the residual resistivity, in µΩ·cm": 38.1, "the same from each cell alone, µΩ·cm": [34.5, 36.3, 43.5], "the same from η of 0.2 to 0.6 eV, µΩ·cm": 39.7, "the same for the perfect crystal, which should give zero, µΩ·cm": 0.3, "states at the Fermi level, per eV and atom": 0.4, "the perfect crystal's states there": 0.38, "energy over the perfect crystal, eV per atom": 0.14}, "PBEsol": {"the residual resistivity, in µΩ·cm": 36.3, "the same from each cell alone, µΩ·cm": [32.8, 34.4, 41.7], "the same from η of 0.2 to 0.6 eV, µΩ·cm": 37.8, "the same for the perfect crystal, which should give zero, µΩ·cm": 0.3, "states at the Fermi level, per eV and atom": 0.41, "the perfect crystal's states there": 0.39, "energy over the perfect crystal, eV per atom": 0.134}, "LDA": {"the residual resistivity, in µΩ·cm": 35.4, "the same from each cell alone, µΩ·cm": [32.0, 33.3, 41.0], "the same from η of 0.2 to 0.6 eV, µΩ·cm": 36.9, "the same for the perfect crystal, which should give zero, µΩ·cm": 0.3, "states at the Fermi level, per eV and atom": 0.41, "the perfect crystal's states there": 0.39, "energy over the perfect crystal, eV per atom": 0.14}}, "the methods' range, as % of their mean": 7, "each element's rough share of the states at the Fermi level within the atoms' spheres, in r²SCAN, %": {"Ni": 92, "Al": 8}, "the relaxed cells, in PBEsol": {"density, g/cm³": 5.95, "the perfect crystal's density, g/cm³": 6.1, "swelling over the perfect crystal with as many sites, % by volume (unsure by 0.5 points or more)": 2.4, "the largest principal strain of any cell against the perfect crystal, at equal volumes, % (unsure by up to 2 points)": 1.7, "rms move of the atoms from their sites, Å": 0.19, "shortest and typical distance from an atom of the first element to the nearest of the second, Å": {"Al–Al": [2.51, 2.65], "Al–Ni": [2.28, 2.4], "Ni–Ni": [2.37, 2.56]}}, "the first cell": {"vectors, Å": [[-0.004, -11.69, 5.778], [2.831, -5.84, -11.548], [14.171, 2.927, 2.888]], "atoms, Å": [["Al", 4.19, -10.31, -7.17], ["Al", 4.0, -16.35, -4.3], ["Al", 4.4, -13.0, -4.56], ["Al", 4.28, -13.04, -1.37], ["Al", 4.26, -10.2, -4.33], ["Al", 4.27, -10.22, -1.5], ["Al", 4.16, -9.9, 1.22], ["Al", 2.76, -11.5, 2.69], ["Al", 4.21, -10.31, 4.54], ["Al", 4.17, -7.3, -7.21], ["Al", 4.21, -7.34, -4.34], ["Al", 4.27, -7.3, -1.44], ["Al", 4.14, -7.41, 4.92], ["Al", 4.3, -4.42, -7.09], ["Al", 4.41, -4.35, -4.33], ["Al", 4.21, -4.33, -1.39], ["Al", 3.05, -6.17, 2.93], ["Al", 7.17, -10.11, -7.23], ["Al", 4.37, -13.22, 1.33], ["Al", 4.21, -1.52, -1.39], ["Al", 4.35, -1.38, 1.29], ["Al", 7.2, -16.24, -4.33], ["Al", 5.74, -14.6, -2.95], ["Al", 7.15, -13.0, -1.3], ["Al", 7.09, -10.22, -4.3], ["Al", 7.23, -10.18, -1.47], ["Al", 7.17, -10.2, 1.32], ["Al", 5.87, -11.75, 2.91], ["Al", 7.32, -10.03, 4.48], ["Al", 5.61, -8.68, -8.9], ["Al", 7.12, -7.28, -7.12], ["Al", 7.1, -7.21, -4.34], ["Al", 7.03, -7.31, -1.54], ["Al", 6.87, -7.2, 1.35], ["Al", 5.54, -8.54, 3.05], ["Al", 9.69, -13.15, -4.33], ["Al", 7.14, -4.5, -7.02], ["Al", 6.99, -4.36, -1.69], ["Al", 6.76, -4.41, 1.58], ["Al", 7.06, -4.47, 4.36], ["Al", 7.44, -1.62, -1.38], ["Al", 7.12, -1.47, 1.45], ["Al", 9.94, -7.36, -7.24], ["Al", 9.93, -4.44, -10.02], ["Al", 9.89, -13.11, -1.41], ["Al", 9.92, -10.2, -4.18], ["Al", 9.87, -10.1, 1.55], ["Al", 9.96, -7.3, -4.36], ["Al", 9.97, -7.48, -1.54], ["Al", 9.92, -7.3, 1.56], ["Al", 9.74, -7.37, 4.36], ["Al", 12.79, -13.1, -4.26], ["Al", 9.92, -4.37, -7.22], ["Al", 9.87, -4.42, -4.38], ["Al", 9.93, -4.18, -1.57], ["Al", 8.5, -5.76, -0.06], ["Al", 9.98, -4.42, 1.61], ["Al", 9.91, -4.47, 4.36], ["Al", 9.78, -1.41, -4.18], ["Al", 9.82, -1.64, 1.35], ["Al", 12.71, -7.48, -7.19], ["Al", 9.81, 1.63, 1.43], ["Al", 12.79, -13.25, -1.52], ["Al", 12.68, -10.36, -4.38], ["Al", 12.34, -10.17, -1.47], ["Al", 12.69, -10.12, 1.54], ["Al", 12.8, -10.11, 4.27], ["Al", 12.77, -7.23, -4.46], ["Al", 12.69, -7.26, -1.35], ["Al", 12.76, -7.3, 1.43], ["Al", 12.91, -7.26, 4.36], ["Al", 12.73, -7.27, 7.36], ["Al", 12.68, -4.25, -7.14], ["Al", 12.72, -4.51, -4.42], ["Al", 12.7, -4.46, -1.4], ["Al", 12.73, -4.43, 1.43], ["Al", 12.78, -4.45, 4.33], ["Al", 15.78, -10.32, -4.34], ["Al", 12.53, -1.34, -4.31], ["Al", 12.55, -1.5, -1.47], ["Al", 12.79, -1.54, 1.38], ["Al", 12.79, -1.7, 4.43], ["Al", 10.91, 0.14, -0.38], ["Al", 12.77, 1.51, 1.22], ["Al", 11.35, 0.06, 2.98], ["Al", 15.67, -3.97, -7.03], ["Al", 15.83, -10.3, -1.41], ["Al", 14.08, -11.6, -0.12], ["Al", 15.66, -10.15, 1.48], ["Al", 1.35, -13.22, 1.36], ["Al", 15.62, -7.29, -4.42], ["Al", 14.16, -8.86, -2.86], ["Al", 15.63, -7.29, -1.35], ["Al", 1.43, -10.28, -1.43], ["Al", 1.38, -10.08, 4.39], ["Al", 15.62, -4.54, -4.37], ["Al", 15.62, -4.45, -1.42], ["Al", 1.39, -7.25, -1.56], ["Al", 1.49, -7.57, 1.39], ["Al", 15.71, -1.28, -4.41], ["Al", 14.17, -2.87, -2.96], ["Al", 1.51, -4.3, -4.32], ["Al", 1.44, -4.42, -1.51], ["Al", 1.51, -4.65, 1.37], ["Al", 1.45, -1.49, -1.54], ["Al", 14.26, 0.16, 3.1], ["Ni", 0.16, -5.97, 2.85], ["Ni", 14.14, 2.8, 2.67], ["Ni", 2.88, -14.68, -5.66], ["Ni", 3.11, -14.54, -2.88], ["Ni", 2.73, -11.63, -5.76], ["Ni", 2.91, -11.72, -2.91], ["Ni", 2.86, -11.69, 0.11], ["Ni", 2.91, -8.92, -8.78], ["Ni", 2.79, -8.83, -5.76], ["Ni", 2.85, -8.79, -2.88], ["Ni", 2.78, -8.69, -0.27], ["Ni", 4.31, -7.36, 1.28], ["Ni", 3.03, -8.81, 3.06], ["Ni", 2.81, -5.76, -8.36], ["Ni", 2.74, -5.84, -5.74], ["Ni", 2.86, -5.79, -2.96], ["Ni", 2.81, -5.92, -0.11], ["Ni", 4.15, -4.48, 1.56], ["Ni", 2.9, -2.89, -5.77], ["Ni", 2.9, -2.89, -2.94], ["Ni", 2.7, -2.88, 0.06], ["Ni", 2.73, -0.05, 0.0], ["Ni", 5.59, -14.89, -5.48], ["Ni", 7.08, -13.13, -4.25], ["Ni", 5.75, -11.42, -5.81], ["Ni", 5.7, -11.66, -2.85], ["Ni", 5.63, -11.52, 0.05], ["Ni", 5.64, -8.75, -5.81], ["Ni", 5.68, -8.76, -2.93], ["Ni", 5.77, -8.82, -0.16], ["Ni", 7.01, -7.33, 4.47], ["Ni", 5.69, -8.95, 5.86], ["Ni", 5.76, -5.85, -8.6], ["Ni", 5.6, -5.99, -5.76], ["Ni", 7.03, -4.47, -4.38], ["Ni", 5.58, -5.9, -2.92], ["Ni", 5.68, -5.75, -0.15], ["Ni", 5.53, -6.01, 3.11], ["Ni", 5.78, -2.89, -5.86], ["Ni", 7.13, -13.04, 1.38], ["Ni", 5.7, -2.74, -2.87], ["Ni", 5.74, -2.91, -0.06], ["Ni", 5.57, -2.76, 2.86], ["Ni", 5.87, -0.06, -0.21], ["Ni", 8.4, -14.69, -2.8], ["Ni", 8.49, -11.54, -5.72], ["Ni", 8.49, -11.67, -2.86], ["Ni", 9.9, -10.11, -1.51], ["Ni", 8.64, -11.59, -0.01], ["Ni", 8.46, -11.57, 3.0], ["Ni", 9.75, -9.9, 4.25], ["Ni", 8.54, -8.76, -5.72], ["Ni", 8.45, -8.68, -2.97], ["Ni", 8.5, -8.61, 0.03], ["Ni", 8.22, -8.59, 2.73], ["Ni", 8.43, -8.6, 6.01], ["Ni", 8.5, -5.89, -8.58], ["Ni", 8.61, -5.92, -5.77], ["Ni", 8.59, -5.86, -2.83], ["Ni", 8.39, -5.87, 2.86], ["Ni", 8.51, -2.91, -5.77], ["Ni", 8.39, -3.01, -3.11], ["Ni", 9.9, -1.66, -1.52], ["Ni", 8.43, -3.25, 0.14], ["Ni", 8.43, -3.05, 2.91], ["Ni", 8.56, 0.03, 0.07], ["Ni", 11.27, -14.54, -2.85], ["Ni", 11.25, -11.72, -5.69], ["Ni", 11.27, -11.81, -2.89], ["Ni", 11.26, -11.63, 0.07], ["Ni", 11.25, -11.54, 2.96], ["Ni", 11.32, -8.86, -5.77], ["Ni", 11.49, -8.64, -3.05], ["Ni", 11.27, -8.69, 0.12], ["Ni", 11.4, -8.63, 2.97], ["Ni", 11.34, -8.68, 5.75], ["Ni", 11.46, -5.88, -8.66], ["Ni", 11.35, -5.87, -5.89], ["Ni", 11.34, -5.85, -2.89], ["Ni", 11.17, -5.84, -0.03], ["Ni", 11.34, -5.92, 2.99], ["Ni", 11.38, -5.89, 5.78], ["Ni", 11.28, -2.85, -5.74], ["Ni", 11.43, -3.05, -3.02], ["Ni", 11.33, -3.02, 0.08], ["Ni", 11.39, -2.89, 2.86], ["Ni", 14.23, -14.78, -2.95], ["Ni", 15.51, -13.11, -1.35], ["Ni", 14.12, -11.47, -2.75], ["Ni", 14.12, -11.77, 2.84], ["Ni", 14.17, -8.9, -5.68], ["Ni", 14.14, -8.93, -0.11], ["Ni", 14.23, -8.71, 2.9], ["Ni", 1.46, -10.07, 1.38], ["Ni", 14.31, -8.72, 5.77], ["Ni", 14.22, -5.81, -6.0], ["Ni", 14.16, -5.92, -2.85], ["Ni", 14.18, -5.86, 0.0], ["Ni", 14.16, -5.82, 2.73], ["Ni", 14.2, -5.85, 5.81], ["Ni", 4.36, -13.18, -7.09], ["Ni", 14.11, -2.85, -5.52], ["Ni", 14.15, -2.87, -0.16], ["Ni", 14.19, -3.02, 2.88], ["Ni", 14.11, -0.07, -0.1], ["Ni", 4.14, -7.14, -9.96]]}, "run_times": ["relaxations with the learned potential PET-MAD, and not DFT, 4 runs (212 atoms): 32 to 63 s each on 4 vCPUs (AMD EPYC).", "PBEsol test for moments, in VASP, 4 runs (212 atoms): 1,301 to 1,890 s each on 32 vCPUs (AMD EPYC).", "PBEsol relaxation, in VASP, 4 runs (212 atoms): 535 to 2,932 s each on 32 vCPUs (AMD EPYC).", "r²SCAN single point with optical matrix elements, in VASP, 6 runs (212 atoms): 2,435 to 4,125 s each on 32 vCPUs (AMD EPYC, Intel Xeon).", "PBEsol single point with optical matrix elements, in VASP, 6 runs (212 atoms): 1,692 to 2,744 s each on 32 vCPUs (AMD EPYC, Intel Xeon).", "LDA single point with optical matrix elements, in VASP, 6 runs (212 atoms): 1,146 to 4,351 s each on 32 vCPUs (AMD EPYC, Intel Xeon)."]}